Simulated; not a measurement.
{"formula": "Y3In4", "space_group": "Immm", "property": "plasma frequency and Fermi velocity", "method": {"name": "r²SCAN", "program": "The DFT code and BoltzTraP2 26.3.1", "known_error": "In our tests on 28 metals, its plasma frequencies missed the measured ones by 13% in the median and were mostly too high, most of all in the magnets Fe and FeSn, at 1.7 and 2.6 times the measured."}, "notes": ["BoltzTraP2 interpolated the bands from 1296 irreducible k-points. The sums over the Fermi surface are at 300 K, without spin–orbit coupling. The plasma frequency is Drude's, unscreened. All electrons are taken to have one mean free path λ, which isn't calculated. Correlations that make electrons heavier are left out.", "These are the figures of the magnetic order that is given, and can change much with that order.", "The remaining notes are on the crystal's structure and ground state.", "r²SCAN can give a metal moments that are too large, or that the real one lacks, and can choose the wrong order."], "caution": "The crystal's structure or ground state is in some doubt; see the notes after the results.", "structure": {"cell": {"a": 3.766, "b": 4.745, "c": 20.76}, "sites": [["Y", "2a", 0, 0, 0], ["Y", "4j", 0.5, 0, 0.3029], ["In", "4i", 0, 0, 0.4323], ["In", "4j", 0.5, 0, 0.1473]], "relaxed_in": "r²SCAN", "starting_structure": "a calculated one from the Alexandria database"}, "values": {"plasma_frequency_eV": 3.75, "rms_fermi_velocity_1e5_m_per_s": 5.33, "resistivity_times_mean_free_path_1e-16_ohm_m2": 19.8, "lowest_plasma_frequency_eV": 2.7, "highest_plasma_frequency_eV": 4.87, "resistivity_times_mean_free_path_along_best_axis_1e-16_ohm_m2": 13.0, "resistivity_times_mean_free_path_along_worst_axis_1e-16_ohm_m2": 34.1, "spin_polarisation_of_current_percent": 25}, "ground_state": {"method": "r²SCAN", "program": "dft", "energy_above_hull_meV_per_atom": 48, "magnetic_order": "ferromagnetic"}, "notes_on_the_results": {"notes": ["The plasma frequency is 4.87 eV along a, 3.35 along b and 2.70 along c, with a root mean square of 3.75.", "The resistivity times λ is 13.0 × 10⁻¹⁶ Ω m² along a, 22.3 along b and 34.1 along c, with a harmonic mean of 19.8.", "The mean plasma frequency is 2.96 eV for the majority spin and 2.31 eV for the minority spin, which add in squares. In these sums the two spins have 0.32 and 0.18 states per eV and atom, with root-mean-square velocities of 5.27 and 5.44 × 10⁵ m/s. With one relaxation time, the current's spin polarisation is 25%, in favour of the majority spin.", "The remaining notes are on the crystal's structure and ground state.", "Another structure of this formula, one from Alexandria in space group R-3, lies 11 meV per atom below the crystal."]}, "run_times": {"this_property": ["r²SCAN single point with band energies, 7 runs (7 atoms, 512 k-points, spin-polarised): from 19 s (bands at 82 k-points) to 48 s (bands at 320 k-points) on 16 vCPUs, summing to 4.5 min.", "BoltzTraP2, band interpolation and Boltzmann transport, 4 runs (7 atoms): from 7 s (11 bands, 82 irreducible k-points) to 16 s (12 bands, 1,296 irreducible k-points) on 4 vCPUs (AMD EPYC), summing to 38 s.", "Together these used 75 vCPU-minutes."]}}